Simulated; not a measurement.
{"formula": "NdOs4As12", "space_group": "Im-3", "property": "Mössbauer parameters", "of": {"nucleus": "189Os"}, "method": {"name": "r²SCAN", "program": "our DFT code", "known_error": "These runs use's own PAW data, which differ from the ground state's."}, "notes": ["The parameters are for atoms at rest. Velocities are for the γ ray of 36.2 keV. The coupling is eQVzz, for the ground level's tabulated quadrupole moment Q of +860 mb (Stone, IAEA, INDC(NDS)-0833, 2021).", "The isomer shift is against a source of ¹⁸⁹Ir, from the density at the nucleus by a straight line that is fitted to the measured shifts of 5 sites. So few sites, none of them in an alloy, make the known error itself unsure, and three of them are complex ions, which we calculated in salts of our own choice. We haven't compared this nucleus's calculated couplings with measured ones. Any hyperfine field from the 4f moments of Nd is left out.", "Spin–orbit coupling is left out, which can move the gradients at and beside Os. In our tests it moved some heavy elements' by next to nothing, and Bi's in Bi₂Se₃ by over half.", "The remaining notes are on the crystal's structure and ground state.", "Nd is calculated as trivalent, with its 4f electrons held in the core, so their moment and levels are left out. Its PAW file is pslibrary's, regenerated with an added f projector that was set by agreement with VASP.", "The ground state's values with spin–orbit coupling are our DFT code's without it, plus the changes that VASP finds in r²SCAN, since our DFT code can't add it with our PAW files that hold 4f electrons in the core."], "structure": {"cell": {"a": 8.567}, "sites": [["Nd", "2a", 0, 0, 0], ["Os", "8c", 0.25, 0.25, 0.25], ["As", "24g", 0, 0.1488, 0.3483]], "relaxed_in": "r²SCAN", "starting_structure": "a calculated one from the Materials Project"}, "values": {"sites": {"Os": {"isomer_shift_mm_per_s": 0.42, "quadrupole_coupling_mm_per_s": 10.86, "Vzz_1e21_V_per_m2": 15.2, "asymmetry": 0, "Vzz_axis": "along ⟨111⟩"}}}, "ground_state": {"method": "r²SCAN", "program": "our DFT code", "energy_above_hull_meV_per_atom": 4, "magnetic_order_without_4f_moments": "none"}, "notes_on_the_results": {"notes": ["By Löwdin's projections in our DFT code, Os's d orbitals hold 7.19 electrons, and dxy + dx²−y² − (dxz + dyz)/2 − dz² is +0.05, with z along the axis of Vzz. These counts move charge from anions to cations, so they compare only between sites with like neighbours, and to about 0.03 electron. A positive imbalance makes Vzz more positive, but uneven p orbitals, which aren't counted, often outweigh it."]}, "run_times": {"this_property": ["Our DFT code, r²SCAN single point with electric field gradients (17 atoms, 9×9×9 k-mesh): 99 s on 4 vCPUs (Intel Xeon).", "Our DFT code, r²SCAN single point with electric field gradients on a coarser k-mesh as a check (17 atoms, 256 k-points): 2.0 min on 4 vCPUs (Intel Xeon).", "Our DFT code, r²SCAN single point (17 atoms, 256 k-points): 35 s on 4 vCPUs (AMD EPYC).", "Together these used 17 vCPU-minutes."]}}